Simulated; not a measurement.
{"formula": "BaSrGeSe4", "space_group": "P2_1/m", "property": "Bader charges", "method": {"name": "r²SCAN+rVV10, with Bader's analysis of the density", "program": "our DFT code", "known_error": "In our tests on over 100 crystals, our DFT code's and VASP's mean charges of an element differed by 0.01 e in the median, and by about 0.3 e at most, in perchlorates, where our DFT code's match a calculation with all the electrons."}, "notes": ["A Bader charge is not an oxidation state: in a salt it's usually smaller, and in an alloy it also counts how the atoms share the space.", "Our own script averages the atoms' charges, and gives any maximum of the density on a bond between two like atoms of a non-metal or metalloid to those atoms.", "The remaining notes are on the crystal's structure and ground state.", "The gap in r²SCAN+rVV10 is typically 20 to 30% too narrow, by our tests."], "structure": {"cell": {"a": 7.034, "b": 7.031, "c": 8.797, "beta": 108.08}, "sites": [["Ba", "2e", 0.235, 0.25, 0.4325], ["Sr", "2e", 0.2676, 0.25, 0.9435], ["Ge", "2e", 0.7165, 0.25, 0.8067], ["Se", "2e", 0.903, 0.25, 0.0779], ["Se", "2e", 0.9062, 0.25, 0.6276], ["Se", "4f", 0.496, 0.5088, 0.7519]], "relaxed_in": "r²SCAN+rVV10", "starting_structure": "a calculated one from the Alexandria database"}, "values": {"mean_charges_e": {"Ba": 1.49, "Sr": 1.54, "Ge": 1.02, "Se": -1.01}, "mean_basin_volumes_Å3": {"Ba": 27.8, "Sr": 19.7, "Ge": 14.7, "Se": 36.1}}, "ground_state": {"method": "r²SCAN+rVV10", "program": "our DFT code", "energy_above_hull_meV_per_atom": 0, "magnetic_order": "none"}, "run_times": {"this_property": ["Our DFT code, r²SCAN+rVV10 single point with Bader charges (14 atoms, 96 k-points): 16 s on 16 vCPUs (AMD EPYC)."]}}